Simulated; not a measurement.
{"formula": "Zn2InAs2", "space_group": "P-3m1", "property": "plasma frequency and Fermi velocity", "method": {"name": "r²SCAN", "program": "The DFT code and BoltzTraP2 26.3.1", "known_error": "In our tests on 28 metals, its plasma frequencies missed the measured ones by 13% in the median and were mostly too high, most of all in the magnets Fe and FeSn, at 1.7 and 2.6 times the measured."}, "notes": ["BoltzTraP2 interpolated the bands from 244 irreducible k-points. The sums over the Fermi surface are at 300 K, without spin–orbit coupling. The plasma frequency is Drude's, unscreened. All electrons are taken to have one mean free path λ, which isn't calculated. Correlations that make electrons heavier are left out."], "values": {"plasma_frequency_eV": 4.41, "rms_fermi_velocity_1e5_m_per_s": 8.18, "resistivity_times_mean_free_path_1e-16_ohm_m2": 22.2, "lowest_plasma_frequency_eV": 4.16, "highest_plasma_frequency_eV": 4.54, "resistivity_times_mean_free_path_along_best_axis_1e-16_ohm_m2": 21.5, "resistivity_times_mean_free_path_along_worst_axis_1e-16_ohm_m2": 23.8}, "structure": {"cell": {"a": 4.114, "c": 7.078}, "sites": [["Zn", "2d", "1/3", "2/3", 0.3792], ["In", "1a", 0, 0, 0], ["As", "2d", "1/3", "2/3", 0.7472]], "relaxed_in": "r²SCAN", "starting_structure": "a calculated one from the Alexandria database"}, "ground_state": {"method": "r²SCAN", "program": "dft", "energy_above_hull_meV_per_atom": 90, "magnetic_order": "none"}, "notes_on_the_results": {"notes": ["The plasma frequency is 4.54 eV in the ab plane and 4.16 along c, with a root mean square of 4.41. On their own k-mesh, these sums have 0.23 states per eV and atom at the Fermi level.", "The resistivity times λ is 21.5 × 10⁻¹⁶ Ω m² in the ab plane and 23.8 along c, with a harmonic mean of 22.2."]}, "run_times": {"this_property": ["r²SCAN single point with band energies, 3 runs (5 atoms, 450 k-points): from 12 s (bands at 94 k-points) to 24 s (bands at 320 k-points) on 4 vCPUs (Intel Xeon), summing to 57 s.", "BoltzTraP2, band interpolation and Boltzmann transport, 2 runs (5 atoms, 3 bands): 8 s (94 irreducible k-points) and 11 s (244 irreducible k-points) on 4 vCPUs (AMD EPYC).", "Together these used 5.1 vCPU-minutes."]}}